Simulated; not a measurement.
{"material": "amorphous Nb₀.₈Si₀.₂O₂.₄ on 4H-SiC", "family": "amorphous insulators on GaN and silicon carbide", "design": {"channel": "4H-SiC", "host": "Nb", "guest": "Si", "share": 0.2, "nitrogen": 0}, "what": "one periodic stack of amorphous Nb₀.₈Si₀.₂O₂.₄ and 4H-SiC(0001), with two interfaces", "formula": "Nb24C120H24O84Si126", "method": "Quenched from the melt with the learned potential PET-MAD, and partly relaxed in r²SCAN with the channel's inner planes held. The barriers use this stack's line-up, HSE06 edges for the channel, and dielectric-dependent PBE0 edges for the vibrating glass. The channel is two mirrored halves, whose backs are capped with hydrogen and face each other across a gap.", "check_against_measurements": {"summary": "Barriers for holes were compared with 18 photoemission values from three groups, mostly of simple oxides on GaN. A change of insulator within one group's values was 0.63 eV off, against 1.03 eV for predicting no change, but among the metal oxides alone it was hardly better than predicting no change. Barriers for electrons failed the same check (1.6 eV off, no better than no change), and oxynitrides, the interface's own dipole and the other properties are unchecked.", "properties": {"barrier for holes": {"bar": "missed, with an error in a change of 0.63 eV, where 0.5 was allowed and predicting no change gives 1.03", "least_change_taken_as_resolved": "0.65 eV"}}, "failed": {"barrier for electrons": "an error in a change of 1.63 eV, against a bar of 0.50 and 1.60 for predicting no change"}}, "known_limit": "Against 12 measured cases on GaN and SiC, ten of this method's conduction edges were within about 0.8 eV, as often high as low. MgO's was about 3 eV too low, and that of an oxide of Al and Ti 1.5 eV too high. So a change in the barrier for electrons between insulators was no better than predicting none.", "caveats": ["By our own rule, a cell is partly crystallised if its cations' strongest Bragg peak is over half a perfect crystal's. Glassy ones have 0.15 to 0.4 of it, and some lie between.", "The hybrid's gaps of these glasses can miss those of real films by about 2 eV either way. Silica's is 9.9 eV against a measured 8.9 (Afanas'ev and Stesmans, 2000), and MgO's barriers on GaN are 2.3 eV for holes and 0.1 for electrons, against a measured 1.2 and 2.8 (Supardan and colleagues, 2019)."], "quench_ps": 13.8, "partly_crystallised": false, "strongest_bragg_peak_of_the_cations": 0.307, "barriers_ev": {"electrons": 0.082, "holes": 2.476}, "r2scan_gap_at_one_k_point_ev": 1.772, "largest_force_left_ev_angstrom": 0.547, "structure_from_learned_potential": {"lattice_angstrom": [[9.228, 5.328, 0.0], [-9.228, 5.328, 0.0], [0.0, 0.0, 49.56]], "sites_fractional": [["Si", 0.0019, 0.5049, 0.5522], ["Si", 0.1675, 0.8334, 0.5528], ["Si", 0.9982, 0.0035, 0.5527], ["Si", 0.1675, 0.3344, 0.5532], ["Si", 0.3308, 0.6686, 0.5527], ["Si", 0.3338, 0.1692, 0.5523], ["Si", 0.4991, 0.5019, 0.5519], ["Si", 0.6708, 0.8414, 0.5538], ["Si", 0.5002, 0.0082, 0.5536], ["Si", 0.6653, 0.338, 0.5528], ["Si", 0.8302, 0.6662, 0.5538], ["Si", 0.8332, 0.1696, 0.5513], ["C", 0.1671, 0.6692, 0.5388], ["C", 0.3321, 0.0015, 0.5403], ["C", 0.1664, 0.1682, 0.5403], ["C", 0.3326, 0.5023, 0.5403], ["C", 0.5007, 0.8379, 0.5421], ["C", 0.4998, 0.3362, 0.5395], ["C", 0.6662, 0.671, 0.541], ["C", 0.8334, 0.0028, 0.5388], ["C", 0.6667, 0.1717, 0.5402], ["C", 0.833, 0.502, 0.5404], ["C", 0.999, 0.8345, 0.5417], ["C", 0.002, 0.3369, 0.5407], ["Si", 0.1668, 0.6671, 0.5016], ["Si", 0.333, 0.9999, 0.5022], ["Si", 0.1664, 0.1669, 0.5021], ["Si", 0.3329, 0.5002, 0.5021], ["Si", 0.5002, 0.8343, 0.5028], ["Si", 0.5001, 0.3337, 0.5018], ["Si", 0.6668, 0.6678, 0.5024], ["Si", 0.8331, 0.0, 0.5016], ["Si", 0.6663, 0.1675, 0.5021], ["Si", 0.8332, 0.5003, 0.5022], ["Si", 0.9997, 0.8333, 0.5027], ["Si", 0.0007, 0.3341, 0.5022], ["C", 0.1667, 0.5, 0.4896], ["C", 0.3333, 0.8333, 0.4896], ["C", 0.1667, 1.0, 0.4896], ["C", 0.3333, 0.3333, 0.4896], ["C", 0.5, 0.6667, 0.4896], ["C", 0.5, 0.1667, 0.4896], ["C", 0.6667, 0.5, 0.4896], ["C", 0.8333, 0.8333, 0.4896], ["C", 0.6667, 1.0, 0.4896], ["C", 0.8333, 0.3333, 0.4896], ["C", 0.0, 0.6667, 0.4896], ["C", 0.0, 0.1667, 0.4896], ["Si", 0.1667, 0.5, 0.4513], ["Si", 0.3333, 0.8333, 0.4513], ["Si", 0.1667, 1.0, 0.4513], ["Si", 0.3333, 0.3333, 0.4513], ["Si", 0.5, 0.6667, 0.4513], ["Si", 0.5, 0.1667, 0.4513], ["Si", 0.6667, 0.5, 0.4513], ["Si", 0.8333, 0.8333, 0.4513], ["Si", 0.6667, 1.0, 0.4513], ["Si", 0.8333, 0.3333, 0.4513], ["Si", 0.0, 0.6667, 0.4513], ["Si", 0.0, 0.1667, 0.4513], ["C", 0.1667, 0.6667, 0.4386], ["C", 0.3333, 0.0, 0.4386], ["C", 0.1667, 0.1667, 0.4386], ["C", 0.3333, 0.5, 0.4386], ["C", 0.5, 0.8333, 0.4386], ["C", 0.5, 0.3333, 0.4386], ["C", 0.6667, 0.6667, 0.4386], ["C", 0.8333, 0.0, 0.4386], ["C", 0.6667, 0.1667, 0.4386], ["C", 0.8333, 0.5, 0.4386], ["C", 0.0, 0.8333, 0.4386], ["C", 0.0, 0.3333, 0.4386], ["Si", 0.1667, 0.6667, 0.4005], ["Si", 0.3333, 0.0, 0.4005], ["Si", 0.1667, 0.1667, 0.4005], ["Si", 0.3333, 0.5, 0.4005], ["Si", 0.5, 0.8333, 0.4005], ["Si", 0.5, 0.3333, 0.4005], ["Si", 0.6667, 0.6667, 0.4005], ["Si", 0.8333, 0.0, 0.4005], ["Si", 0.6667, 0.1667, 0.4005], ["Si", 0.8333, 0.5, 0.4005], ["Si", 0.0, 0.8333, 0.4005], ["Si", 0.0, 0.3333, 0.4005], ["C", 1.0, 0.5, 0.3879], ["C", 0.1667, 0.8333, 0.3879], ["C", 0.0, 0.0, 0.3879], ["C", 0.1667, 0.3333, 0.3879], ["C", 0.3333, 0.6667, 0.3879], ["C", 0.3333, 0.1667, 0.3879], ["C", 0.5, 0.5, 0.3879], ["C", 0.6667, 0.8333, 0.3879], ["C", 0.5, 1.0, 0.3879], ["C", 0.6667, 0.3333, 0.3879], ["C", 0.8333, 0.6667, 0.3879], ["C", 0.8333, 0.1667, 0.3879], ["Si", 1.0, 0.5, 0.3497], ["Si", 0.1667, 0.8333, 0.3497], ["Si", 0.0, 0.0, 0.3497], ["Si", 0.1667, 0.3333, 0.3497], ["Si", 0.3333, 0.6667, 0.3497], ["Si", 0.3333, 0.1667, 0.3497], ["Si", 0.5, 0.5, 0.3497], ["Si", 0.6667, 0.8333, 0.3497], ["Si", 0.5, 1.0, 0.3497], ["Si", 0.6667, 0.3333, 0.3497], ["Si", 0.8333, 0.6667, 0.3497], ["Si", 0.8333, 0.1667, 0.3497], ["C", 0.1667, 0.6667, 0.337], ["C", 0.3333, 0.0, 0.337], ["C", 0.1667, 0.1667, 0.337], ["C", 0.3333, 0.5, 0.337], ["C", 0.5, 0.8333, 0.337], ["C", 0.5, 0.3333, 0.337], ["C", 0.6667, 0.6667, 0.337], ["C", 0.8333, 0.0, 0.337], ["C", 0.6667, 0.1667, 0.337], ["C", 0.8333, 0.5, 0.337], ["C", 0.0, 0.8333, 0.337], ["C", 0.0, 0.3333, 0.337], ["H", 0.1667, 0.6667, 0.3154], ["H", 0.3333, 0.0, 0.3154], ["H", 0.1667, 0.1667, 0.3154], ["H", 0.3333, 0.5, 0.3154], ["H", 0.5, 0.8333, 0.3154], ["H", 0.5, 0.3333, 0.3154], ["H", 0.6667, 0.6667, 0.3154], ["H", 0.8333, 0.0, 0.3154], ["H", 0.6667, 0.1667, 0.3154], ["H", 0.8333, 0.5, 0.3154], ["H", 0.0, 0.8333, 0.3154], ["H", 0.0, 0.3333, 0.3154], ["Si", 0.9995, 0.5011, 0.9966], ["Si", 0.1678, 0.834, 0.9985], ["Si", 0.0026, 0.0031, 0.0004], ["Si", 0.1661, 0.3345, 0.0013], ["Si", 0.3321, 0.6665, 0.0007], ["Si", 0.3342, 0.1679, 0.0], ["Si", 0.4999, 0.5002, 0.0011], ["Si", 0.6641, 0.8308, 0.0002], ["Si", 0.4963, 0.9983, 0.9994], ["Si", 0.6663, 0.3373, 0.9992], ["Si", 0.8381, 0.6705, 0.9988], ["Si", 0.837, 0.1691, 0.9997], ["C", 0.1671, 0.6685, 0.0119], ["C", 0.3323, 0.0004, 0.0126], ["C", 0.1681, 0.1679, 0.0134], ["C", 0.3335, 0.5004, 0.0133], ["C", 0.4998, 0.8342, 0.0131], ["C", 0.4996, 0.3344, 0.013], ["C", 0.6686, 0.6667, 0.0126], ["C", 0.832, 0.9985, 0.0123], ["C", 0.6669, 0.1676, 0.0108], ["C", 0.8329, 0.5021, 0.0118], ["C", 0.0029, 0.8362, 0.0121], ["C", 0.9998, 0.335, 0.0131], ["Si", 0.1663, 0.6668, 0.0501], ["Si", 0.3327, 0.9995, 0.0505], ["Si", 0.1669, 0.1666, 0.051], ["Si", 0.333, 0.4999, 0.0511], ["Si", 0.4998, 0.8338, 0.0508], ["Si", 0.5001, 0.3337, 0.0509], ["Si", 0.6675, 0.6665, 0.0507], ["Si", 0.833, 0.9996, 0.0506], ["Si", 0.667, 0.1671, 0.05], ["Si", 0.8335, 0.5004, 0.0499], ["Si", 0.0008, 0.8337, 0.0504], ["Si", 0.9997, 0.3341, 0.0506], ["C", 0.1667, 0.5, 0.0634], ["C", 0.3333, 0.8333, 0.0634], ["C", 0.1667, 1.0, 0.0634], ["C", 0.3333, 0.3333, 0.0634], ["C", 0.5, 0.6667, 0.0634], ["C", 0.5, 0.1667, 0.0634], ["C", 0.6667, 0.5, 0.0634], ["C", 0.8333, 0.8333, 0.0634], ["C", 0.6667, 1.0, 0.0634], ["C", 0.8333, 0.3333, 0.0634], ["C", 0.0, 0.6667, 0.0634], ["C", 0.0, 0.1667, 0.0634], ["Si", 0.1667, 0.5, 0.1016], ["Si", 0.3333, 0.8333, 0.1016], ["Si", 0.1667, 1.0, 0.1016], ["Si", 0.3333, 0.3333, 0.1016], ["Si", 0.5, 0.6667, 0.1016], ["Si", 0.5, 0.1667, 0.1016], ["Si", 0.6667, 0.5, 0.1016], ["Si", 0.8333, 0.8333, 0.1016], ["Si", 0.6667, 1.0, 0.1016], ["Si", 0.8333, 0.3333, 0.1016], ["Si", 0.0, 0.6667, 0.1016], ["Si", 0.0, 0.1667, 0.1016], ["C", 0.1667, 0.6667, 0.1143], ["C", 0.3333, 0.0, 0.1143], ["C", 0.1667, 0.1667, 0.1143], ["C", 0.3333, 0.5, 0.1143], ["C", 0.5, 0.8333, 0.1143], ["C", 0.5, 0.3333, 0.1143], ["C", 0.6667, 0.6667, 0.1143], ["C", 0.8333, 0.0, 0.1143], ["C", 0.6667, 0.1667, 0.1143], ["C", 0.8333, 0.5, 0.1143], ["C", 0.0, 0.8333, 0.1143], ["C", 0.0, 0.3333, 0.1143], ["Si", 0.1667, 0.6667, 0.1524], ["Si", 0.3333, 0.0, 0.1524], ["Si", 0.1667, 0.1667, 0.1524], ["Si", 0.3333, 0.5, 0.1524], ["Si", 0.5, 0.8333, 0.1524], ["Si", 0.5, 0.3333, 0.1524], ["Si", 0.6667, 0.6667, 0.1524], ["Si", 0.8333, 0.0, 0.1524], ["Si", 0.6667, 0.1667, 0.1524], ["Si", 0.8333, 0.5, 0.1524], ["Si", 0.0, 0.8333, 0.1524], ["Si", 0.0, 0.3333, 0.1524], ["C", 1.0, 0.5, 0.165], ["C", 0.1667, 0.8333, 0.165], ["C", 0.0, 0.0, 0.165], ["C", 0.1667, 0.3333, 0.165], ["C", 0.3333, 0.6667, 0.165], ["C", 0.3333, 0.1667, 0.165], ["C", 0.5, 0.5, 0.165], ["C", 0.6667, 0.8333, 0.165], ["C", 0.5, 1.0, 0.165], ["C", 0.6667, 0.3333, 0.165], ["C", 0.8333, 0.6667, 0.165], ["C", 0.8333, 0.1667, 0.165], ["Si", 1.0, 0.5, 0.2032], ["Si", 0.1667, 0.8333, 0.2032], ["Si", 0.0, 0.0, 0.2032], ["Si", 0.1667, 0.3333, 0.2032], ["Si", 0.3333, 0.6667, 0.2032], ["Si", 0.3333, 0.1667, 0.2032], ["Si", 0.5, 0.5, 0.2032], ["Si", 0.6667, 0.8333, 0.2032], ["Si", 0.5, 1.0, 0.2032], ["Si", 0.6667, 0.3333, 0.2032], ["Si", 0.8333, 0.6667, 0.2032], ["Si", 0.8333, 0.1667, 0.2032], ["C", 0.1667, 0.6667, 0.2159], ["C", 0.3333, 0.0, 0.2159], ["C", 0.1667, 0.1667, 0.2159], ["C", 0.3333, 0.5, 0.2159], ["C", 0.5, 0.8333, 0.2159], ["C", 0.5, 0.3333, 0.2159], ["C", 0.6667, 0.6667, 0.2159], ["C", 0.8333, 0.0, 0.2159], ["C", 0.6667, 0.1667, 0.2159], ["C", 0.8333, 0.5, 0.2159], ["C", 0.0, 0.8333, 0.2159], ["C", 0.0, 0.3333, 0.2159], ["H", 0.1667, 0.6667, 0.2375], ["H", 0.3333, 0.0, 0.2375], ["H", 0.1667, 0.1667, 0.2375], ["H", 0.3333, 0.5, 0.2375], ["H", 0.5, 0.8333, 0.2375], ["H", 0.5, 0.3333, 0.2375], ["H", 0.6667, 0.6667, 0.2375], ["H", 0.8333, 0.0, 0.2375], ["H", 0.6667, 0.1667, 0.2375], ["H", 0.8333, 0.5, 0.2375], ["H", 0.0, 0.8333, 0.2375], ["H", 0.0, 0.3333, 0.2375], ["O", 0.669, 0.7154, 0.8119], ["Nb", 0.2304, 0.2733, 0.8884], ["O", 0.6048, 0.1117, 0.8514], ["O", 0.4734, 0.0594, 0.6406], ["Si", 0.4924, 0.6596, 0.9557], ["O", 0.9378, 0.8395, 0.8053], ["O", 0.0706, 0.0951, 0.8786], ["Nb", 0.1385, 0.5078, 0.8503], ["O", 0.6983, 0.8722, 0.5868], ["O", 0.2286, 0.9063, 0.7276], ["O", 0.9944, 0.5627, 0.7265], ["O", 0.9804, 0.0119, 0.5856], ["Nb", 0.7158, 0.7805, 0.7149], ["O", 0.3516, 0.6605, 0.9679], ["O", 0.6891, 0.9603, 0.9131], ["O", 0.3591, 0.2187, 0.7263], ["O", 0.9093, 0.6432, 0.9088], ["Nb", 0.813, 0.8312, 0.834], ["O", 0.6763, 0.3938, 0.8665], ["O", 0.3064, 0.6608, 0.5857], ["O", 0.1703, 0.9183, 0.919], ["O", 0.0109, 0.028, 0.9671], ["Nb", 0.8675, 0.365, 0.72], ["Si", 0.0131, 0.1775, 0.956], ["O", 0.3459, 0.1767, 0.9672], ["O", 0.8448, 0.7026, 0.8561], ["O", 0.1711, 0.6989, 0.8572], ["Nb", 0.6098, 0.2074, 0.673], ["O", 0.6555, 0.3446, 0.5862], ["O", 0.8626, 0.0608, 0.6291], ["O", 0.0066, 0.3022, 0.716], ["Nb", 0.3494, 0.9523, 0.9357], ["O", 0.5687, 0.6339, 0.6908], ["O", 0.396, 0.8533, 0.9132], ["O", 0.2817, 0.3714, 0.6911], ["O", 0.7382, 0.1379, 0.6648], ["Si", 0.1166, 0.342, 0.6897], ["O", 0.3413, 0.0419, 0.8608], ["O", 0.7211, 0.5012, 0.7856], ["O", 0.0241, 0.2103, 0.6688], ["O", 0.0192, 0.5268, 0.5851], ["Nb", 0.0195, 0.5456, 0.6582], ["O", 0.0184, 0.1862, 0.9236], ["O", 0.3258, 0.3033, 0.9205], ["O", 0.5117, 0.1467, 0.7626], ["O", 0.8003, 0.3409, 0.7559], ["O", 0.3284, 0.476, 0.64], ["Nb", 0.7989, 0.1723, 0.84], ["Nb", 0.7261, 0.5132, 0.6167], ["O", 0.6514, 0.2242, 0.713], ["Nb", 0.3403, 0.3802, 0.6107], ["O", 0.483, 0.6564, 0.9237], ["Nb", 0.7385, 0.5683, 0.8858], ["Nb", 0.9844, 0.7922, 0.935], ["O", 0.1824, 0.3335, 0.5865], ["O", 0.1581, 0.6548, 0.6303], ["O", 0.6018, 0.6284, 0.8822], ["O", 0.1911, 0.4219, 0.8796], ["Si", 0.1652, 0.6657, 0.5983], ["O", 0.641, 0.3388, 0.9666], ["Nb", 0.3522, 0.8748, 0.8502], ["Nb", 0.4598, 0.4643, 0.6707], ["O", 0.6922, 0.7343, 0.7525], ["Nb", 0.5699, 0.7868, 0.894], ["O", 0.9974, 0.5051, 0.9652], ["Nb", 0.8019, 0.6991, 0.7797], ["Nb", 0.4902, 0.1683, 0.6123], ["O", 0.8346, 0.1577, 0.584], ["Nb", 0.8818, 0.0417, 0.898], ["O", 0.7118, 0.9374, 0.7108], ["O", 0.2505, 0.5255, 0.8244], ["O", 0.8098, 0.6458, 0.5865], ["O", 0.3688, 0.8869, 0.816], ["O", 0.1722, 0.8124, 0.5858], ["O", 0.491, 0.4943, 0.5853], ["O", 0.4701, 0.7947, 0.8642], ["O", 0.8628, 0.1652, 0.967], ["O", 0.4744, 0.9828, 0.9668], ["O", 0.763, 0.8887, 0.8711], ["Nb", 0.0434, 0.7591, 0.7185], ["O", 0.8361, 0.4094, 0.6829], ["O", 0.168, 0.8427, 0.9651], ["O", 0.8584, 0.6985, 0.966], ["O", 0.5421, 0.3577, 0.679], ["O", 0.5195, 0.2653, 0.8157], ["O", 0.0613, 0.7071, 0.6824], ["O", 0.839, 0.0334, 0.8272], ["O", 0.6383, 0.8016, 0.9673], ["Si", 0.8929, 0.1941, 0.6495], ["O", 0.9475, 0.3571, 0.6385], ["O", 0.4357, 0.0653, 0.6886], ["O", 0.5028, 0.0392, 0.586], ["O", 0.5926, 0.5399, 0.636], ["O", 0.9485, 0.3721, 0.8377], ["O", 0.8957, 0.8831, 0.9196], ["O", 0.1348, 0.4955, 0.6796], ["O", 0.4952, 0.512, 0.9671], ["O", 0.9462, 0.7369, 0.7549], ["O", 0.8818, 0.5923, 0.638], ["Nb", 0.5024, 0.2295, 0.8515], ["O", 0.3754, 0.2555, 0.6313], ["O", 0.155, 0.3171, 0.9684], ["Si", 0.8421, 0.0219, 0.5978], ["Nb", 0.6564, 0.2895, 0.7837], ["O", 0.7379, 0.2079, 0.804], ["O", 0.4727, 0.148, 0.9213], ["O", 0.3432, 0.1783, 0.5851], ["O", 0.6272, 0.4589, 0.9179], ["Nb", 0.4171, 0.0977, 0.7267], ["O", 0.6528, 0.3167, 0.6345], ["Nb", 0.497, 0.3105, 0.9402], ["O", 0.9049, 0.8165, 0.7065], ["O", 0.863, 0.1785, 0.8768], ["O", 0.3771, 0.3034, 0.8643]]}, "structure_after_r2scan": {"lattice_angstrom": [[9.228, 5.328, 0.0], [-9.228, 5.328, 0.0], [0.0, 0.0, 49.56]], "sites_fractional": [["Si", 0.0015, 0.5025, 0.5524], ["Si", 0.167, 0.8307, 0.5534], ["Si", 0.9985, 0.0007, 0.5523], ["Si", 0.1673, 0.3324, 0.5531], ["Si", 0.3307, 0.6664, 0.5527], ["Si", 0.334, 0.168, 0.5527], ["Si", 0.4992, 0.5009, 0.5517], ["Si", 0.6699, 0.838, 0.5534], ["Si", 0.4999, 0.0053, 0.5537], ["Si", 0.6656, 0.3352, 0.5528], ["Si", 0.8304, 0.6634, 0.5542], ["Si", 0.8328, 0.1667, 0.5516], ["C", 0.1667, 0.6672, 0.539], ["C", 0.3315, 0.9998, 0.5408], ["C", 0.1667, 0.1663, 0.5403], ["C", 0.3324, 0.5007, 0.5402], ["C", 0.5002, 0.8356, 0.542], ["C", 0.4999, 0.3345, 0.5397], ["C", 0.6668, 0.6689, 0.541], ["C", 0.8334, 0.0008, 0.5388], ["C", 0.6667, 0.169, 0.5403], ["C", 0.8332, 0.5, 0.5405], ["C", 0.9991, 0.832, 0.5418], ["C", 0.0012, 0.3346, 0.5409], ["Si", 0.1667, 0.6669, 0.5017], ["Si", 0.3327, 0.9997, 0.5024], ["Si", 0.1666, 0.1665, 0.5022], ["Si", 0.3328, 0.4999, 0.5021], ["Si", 0.5001, 0.8339, 0.5028], ["Si", 0.4999, 0.3333, 0.5019], ["Si", 0.6669, 0.6673, 0.5024], ["Si", 0.8331, 0.9998, 0.5016], ["Si", 0.6665, 0.1671, 0.5022], ["Si", 0.8332, 0.5, 0.5023], ["Si", 0.9997, 0.8327, 0.5028], ["Si", 0.0005, 0.3337, 0.5023], ["C", 0.1667, 0.5, 0.4896], ["C", 0.3333, 0.8333, 0.4896], ["C", 0.1667, 1.0, 0.4896], ["C", 0.3333, 0.3333, 0.4896], ["C", 0.5, 0.6667, 0.4896], ["C", 0.5, 0.1667, 0.4896], ["C", 0.6667, 0.5, 0.4896], ["C", 0.8333, 0.8333, 0.4896], ["C", 0.6667, 1.0, 0.4896], ["C", 0.8333, 0.3333, 0.4896], ["C", 0.0, 0.6667, 0.4896], ["C", 0.0, 0.1667, 0.4896], ["Si", 0.1667, 0.5, 0.4513], ["Si", 0.3333, 0.8333, 0.4513], ["Si", 0.1667, 1.0, 0.4513], ["Si", 0.3333, 0.3333, 0.4513], ["Si", 0.5, 0.6667, 0.4513], ["Si", 0.5, 0.1667, 0.4513], ["Si", 0.6667, 0.5, 0.4513], ["Si", 0.8333, 0.8333, 0.4513], ["Si", 0.6667, 1.0, 0.4513], ["Si", 0.8333, 0.3333, 0.4513], ["Si", 0.0, 0.6667, 0.4513], ["Si", 0.0, 0.1667, 0.4513], ["C", 0.1667, 0.6667, 0.4386], ["C", 0.3333, 0.0, 0.4386], ["C", 0.1667, 0.1667, 0.4386], ["C", 0.3333, 0.5, 0.4386], ["C", 0.5, 0.8333, 0.4386], ["C", 0.5, 0.3333, 0.4386], ["C", 0.6667, 0.6667, 0.4386], ["C", 0.8333, 0.0, 0.4386], ["C", 0.6667, 0.1667, 0.4386], ["C", 0.8333, 0.5, 0.4386], ["C", 0.0, 0.8333, 0.4386], ["C", 0.0, 0.3333, 0.4386], ["Si", 0.1667, 0.6667, 0.4005], ["Si", 0.3333, 0.0, 0.4005], ["Si", 0.1667, 0.1667, 0.4005], ["Si", 0.3333, 0.5, 0.4005], ["Si", 0.5, 0.8333, 0.4005], ["Si", 0.5, 0.3333, 0.4005], ["Si", 0.6667, 0.6667, 0.4005], ["Si", 0.8333, 0.0, 0.4005], ["Si", 0.6667, 0.1667, 0.4005], ["Si", 0.8333, 0.5, 0.4005], ["Si", 0.0, 0.8333, 0.4005], ["Si", 0.0, 0.3333, 0.4005], ["C", 1.0, 0.5, 0.3879], ["C", 0.1667, 0.8333, 0.3879], ["C", 0.0, 0.0, 0.3879], ["C", 0.1667, 0.3333, 0.3879], ["C", 0.3333, 0.6667, 0.3879], ["C", 0.3333, 0.1667, 0.3879], ["C", 0.5, 0.5, 0.3879], ["C", 0.6667, 0.8333, 0.3879], ["C", 0.5, 1.0, 0.3879], ["C", 0.6667, 0.3333, 0.3879], ["C", 0.8333, 0.6667, 0.3879], ["C", 0.8333, 0.1667, 0.3879], ["Si", 1.0, 0.5, 0.3497], ["Si", 0.1667, 0.8333, 0.3497], ["Si", 0.0, 0.0, 0.3497], ["Si", 0.1667, 0.3333, 0.3497], ["Si", 0.3333, 0.6667, 0.3497], ["Si", 0.3333, 0.1667, 0.3497], ["Si", 0.5, 0.5, 0.3497], ["Si", 0.6667, 0.8333, 0.3497], ["Si", 0.5, 1.0, 0.3497], ["Si", 0.6667, 0.3333, 0.3497], ["Si", 0.8333, 0.6667, 0.3497], ["Si", 0.8333, 0.1667, 0.3497], ["C", 0.1667, 0.6667, 0.337], ["C", 0.3333, 0.0, 0.337], ["C", 0.1667, 0.1667, 0.337], ["C", 0.3333, 0.5, 0.337], ["C", 0.5, 0.8333, 0.337], ["C", 0.5, 0.3333, 0.337], ["C", 0.6667, 0.6667, 0.337], ["C", 0.8333, 0.0, 0.337], ["C", 0.6667, 0.1667, 0.337], ["C", 0.8333, 0.5, 0.337], ["C", 0.0, 0.8333, 0.337], ["C", 0.0, 0.3333, 0.337], ["H", 0.1667, 0.6667, 0.3154], ["H", 0.3333, 0.0, 0.3154], ["H", 0.1667, 0.1667, 0.3154], ["H", 0.3333, 0.5, 0.3154], ["H", 0.5, 0.8333, 0.3154], ["H", 0.5, 0.3333, 0.3154], ["H", 0.6667, 0.6667, 0.3154], ["H", 0.8333, 0.0, 0.3154], ["H", 0.6667, 0.1667, 0.3154], ["H", 0.8333, 0.5, 0.3154], ["H", 0.0, 0.8333, 0.3154], ["H", 0.0, 0.3333, 0.3154], ["Si", 0.0002, 0.5109, 0.997], ["Si", 0.1701, 0.838, 1.0], ["Si", 0.0007, 0.0033, 0.0008], ["Si", 0.1652, 0.3344, 0.0007], ["Si", 0.334, 0.6663, 0.0006], ["Si", 0.3325, 0.169, 0.0011], ["Si", 0.4996, 0.4989, 0.0017], ["Si", 0.6628, 0.8299, 0.0004], ["Si", 0.4963, 0.9971, 0.9997], ["Si", 0.6629, 0.3334, 0.9996], ["Si", 0.8352, 0.6714, 0.9994], ["Si", 0.8351, 0.1687, 0.9993], ["C", 0.1682, 0.6692, 0.0118], ["C", 0.334, 0.0027, 0.013], ["C", 0.1664, 0.1688, 0.0136], ["C", 0.3322, 0.4994, 0.0131], ["C", 0.499, 0.8335, 0.0132], ["C", 0.4996, 0.3344, 0.0135], ["C", 0.6676, 0.6667, 0.013], ["C", 0.8302, 0.9989, 0.0123], ["C", 0.6663, 0.1665, 0.011], ["C", 0.8318, 0.5016, 0.0113], ["C", 0.002, 0.8365, 0.0124], ["C", 0.9992, 0.3399, 0.0116], ["Si", 0.1667, 0.6666, 0.0503], ["Si", 0.3332, 0.0002, 0.0508], ["Si", 0.1667, 0.1669, 0.0511], ["Si", 0.3326, 0.4994, 0.051], ["Si", 0.4998, 0.8335, 0.0509], ["Si", 0.5001, 0.3337, 0.0512], ["Si", 0.6673, 0.6666, 0.0509], ["Si", 0.8322, 0.9994, 0.0506], ["Si", 0.6668, 0.1664, 0.0501], ["Si", 0.8331, 0.5, 0.05], ["Si", 0.0004, 0.834, 0.0506], ["Si", 0.9996, 0.3353, 0.0501], ["C", 0.1667, 0.5, 0.0634], ["C", 0.3333, 0.8333, 0.0634], ["C", 0.1667, 1.0, 0.0634], ["C", 0.3333, 0.3333, 0.0634], ["C", 0.5, 0.6667, 0.0634], ["C", 0.5, 0.1667, 0.0634], ["C", 0.6667, 0.5, 0.0634], ["C", 0.8333, 0.8333, 0.0634], ["C", 0.6667, 1.0, 0.0634], ["C", 0.8333, 0.3333, 0.0634], ["C", 0.0, 0.6667, 0.0634], ["C", 0.0, 0.1667, 0.0634], ["Si", 0.1667, 0.5, 0.1016], ["Si", 0.3333, 0.8333, 0.1016], ["Si", 0.1667, 1.0, 0.1016], ["Si", 0.3333, 0.3333, 0.1016], ["Si", 0.5, 0.6667, 0.1016], ["Si", 0.5, 0.1667, 0.1016], ["Si", 0.6667, 0.5, 0.1016], ["Si", 0.8333, 0.8333, 0.1016], ["Si", 0.6667, 1.0, 0.1016], ["Si", 0.8333, 0.3333, 0.1016], ["Si", 0.0, 0.6667, 0.1016], ["Si", 0.0, 0.1667, 0.1016], ["C", 0.1667, 0.6667, 0.1143], ["C", 0.3333, 0.0, 0.1143], ["C", 0.1667, 0.1667, 0.1143], ["C", 0.3333, 0.5, 0.1143], ["C", 0.5, 0.8333, 0.1143], ["C", 0.5, 0.3333, 0.1143], ["C", 0.6667, 0.6667, 0.1143], ["C", 0.8333, 0.0, 0.1143], ["C", 0.6667, 0.1667, 0.1143], ["C", 0.8333, 0.5, 0.1143], ["C", 0.0, 0.8333, 0.1143], ["C", 0.0, 0.3333, 0.1143], ["Si", 0.1667, 0.6667, 0.1524], ["Si", 0.3333, 0.0, 0.1524], ["Si", 0.1667, 0.1667, 0.1524], ["Si", 0.3333, 0.5, 0.1524], ["Si", 0.5, 0.8333, 0.1524], ["Si", 0.5, 0.3333, 0.1524], ["Si", 0.6667, 0.6667, 0.1524], ["Si", 0.8333, 0.0, 0.1524], ["Si", 0.6667, 0.1667, 0.1524], ["Si", 0.8333, 0.5, 0.1524], ["Si", 0.0, 0.8333, 0.1524], ["Si", 0.0, 0.3333, 0.1524], ["C", 1.0, 0.5, 0.165], ["C", 0.1667, 0.8333, 0.165], ["C", 0.0, 0.0, 0.165], ["C", 0.1667, 0.3333, 0.165], ["C", 0.3333, 0.6667, 0.165], ["C", 0.3333, 0.1667, 0.165], ["C", 0.5, 0.5, 0.165], ["C", 0.6667, 0.8333, 0.165], ["C", 0.5, 1.0, 0.165], ["C", 0.6667, 0.3333, 0.165], ["C", 0.8333, 0.6667, 0.165], ["C", 0.8333, 0.1667, 0.165], ["Si", 1.0, 0.5, 0.2032], ["Si", 0.1667, 0.8333, 0.2032], ["Si", 0.0, 0.0, 0.2032], ["Si", 0.1667, 0.3333, 0.2032], ["Si", 0.3333, 0.6667, 0.2032], ["Si", 0.3333, 0.1667, 0.2032], ["Si", 0.5, 0.5, 0.2032], ["Si", 0.6667, 0.8333, 0.2032], ["Si", 0.5, 1.0, 0.2032], ["Si", 0.6667, 0.3333, 0.2032], ["Si", 0.8333, 0.6667, 0.2032], ["Si", 0.8333, 0.1667, 0.2032], ["C", 0.1667, 0.6667, 0.2159], ["C", 0.3333, 0.0, 0.2159], ["C", 0.1667, 0.1667, 0.2159], ["C", 0.3333, 0.5, 0.2159], ["C", 0.5, 0.8333, 0.2159], ["C", 0.5, 0.3333, 0.2159], ["C", 0.6667, 0.6667, 0.2159], ["C", 0.8333, 0.0, 0.2159], ["C", 0.6667, 0.1667, 0.2159], ["C", 0.8333, 0.5, 0.2159], ["C", 0.0, 0.8333, 0.2159], ["C", 0.0, 0.3333, 0.2159], ["H", 0.1667, 0.6667, 0.2375], ["H", 0.3333, 0.0, 0.2375], ["H", 0.1667, 0.1667, 0.2375], ["H", 0.3333, 0.5, 0.2375], ["H", 0.5, 0.8333, 0.2375], ["H", 0.5, 0.3333, 0.2375], ["H", 0.6667, 0.6667, 0.2375], ["H", 0.8333, 0.0, 0.2375], ["H", 0.6667, 0.1667, 0.2375], ["H", 0.8333, 0.5, 0.2375], ["H", 0.0, 0.8333, 0.2375], ["H", 0.0, 0.3333, 0.2375], ["O", 0.672, 0.6651, 0.8116], ["Nb", 0.2472, 0.2589, 0.8878], ["O", 0.6112, 0.0773, 0.8525], ["O", 0.4753, 0.0483, 0.6412], ["Si", 0.4934, 0.6512, 0.9556], ["O", 0.9413, 0.7918, 0.8073], ["O", 0.1022, 0.0703, 0.881], ["Nb", 0.155, 0.4709, 0.8443], ["O", 0.6967, 0.8646, 0.5864], ["O", 0.2329, 0.8836, 0.7282], ["O", 0.9927, 0.5346, 0.7285], ["O", 0.9808, 0.006, 0.5852], ["Nb", 0.7091, 0.7362, 0.7155], ["O", 0.3521, 0.6575, 0.9673], ["O", 0.7232, 0.9149, 0.916], ["O", 0.3801, 0.1988, 0.7277], ["O", 0.9022, 0.5823, 0.9107], ["Nb", 0.8152, 0.7832, 0.8346], ["O", 0.6801, 0.3469, 0.8694], ["O", 0.3067, 0.6578, 0.5857], ["O", 0.1743, 0.824, 0.9188], ["O", 0.0055, 0.0294, 0.9682], ["Nb", 0.88, 0.3384, 0.7208], ["Si", 0.0084, 0.1729, 0.9554], ["O", 0.3427, 0.1804, 0.9685], ["O", 0.8452, 0.6484, 0.8564], ["O", 0.211, 0.6702, 0.8485], ["Nb", 0.6223, 0.1912, 0.674], ["O", 0.657, 0.3384, 0.5862], ["O", 0.8617, 0.0429, 0.6286], ["O", 0.0217, 0.2795, 0.7157], ["Nb", 0.3635, 0.9215, 0.9342], ["O", 0.5675, 0.5994, 0.6894], ["O", 0.4455, 0.8511, 0.9126], ["O", 0.2873, 0.3384, 0.6897], ["O", 0.7465, 0.1177, 0.6654], ["Si", 0.1256, 0.3176, 0.6889], ["O", 0.3465, 0.0038, 0.8545], ["O", 0.7443, 0.4614, 0.785], ["O", 0.0298, 0.1872, 0.6679], ["O", 0.0181, 0.5227, 0.5854], ["Nb", 0.0281, 0.5258, 0.6588], ["O", 0.0156, 0.1631, 0.9233], ["O", 0.3257, 0.2945, 0.9214], ["O", 0.5223, 0.1014, 0.7625], ["O", 0.8185, 0.2926, 0.7566], ["O", 0.3325, 0.4561, 0.639], ["Nb", 0.8111, 0.1275, 0.8436], ["Nb", 0.7393, 0.5017, 0.6165], ["O", 0.6636, 0.2089, 0.7138], ["Nb", 0.3435, 0.3663, 0.6088], ["O", 0.4871, 0.6351, 0.9238], ["Nb", 0.7419, 0.5245, 0.8865], ["Nb", 0.9998, 0.7076, 0.9408], ["O", 0.1825, 0.3293, 0.5864], ["O", 0.1616, 0.6443, 0.6306], ["O", 0.6075, 0.5936, 0.8825], ["O", 0.2054, 0.4019, 0.8762], ["Si", 0.1657, 0.6605, 0.5985], ["O", 0.6372, 0.3242, 0.9669], ["Nb", 0.3913, 0.8528, 0.8455], ["Nb", 0.4611, 0.4324, 0.6685], ["O", 0.6893, 0.675, 0.7523], ["Nb", 0.5936, 0.7602, 0.8942], ["O", 0.0048, 0.5542, 0.9644], ["Nb", 0.8024, 0.6531, 0.7805], ["Nb", 0.4949, 0.1599, 0.6134], ["O", 0.8335, 0.1503, 0.5844], ["Nb", 0.9184, 0.9791, 0.9027], ["O", 0.7032, 0.8931, 0.7144], ["O", 0.2597, 0.4614, 0.8193], ["O", 0.8135, 0.6408, 0.587], ["O", 0.4272, 0.8677, 0.8119], ["O", 0.1709, 0.8075, 0.5864], ["O", 0.4916, 0.4951, 0.5851], ["O", 0.5113, 0.7841, 0.863], ["O", 0.8613, 0.17, 0.9664], ["O", 0.479, 0.9772, 0.967], ["O", 0.7975, 0.8458, 0.8741], ["Nb", 0.0467, 0.734, 0.7204], ["O", 0.8482, 0.3874, 0.6834], ["O", 0.1752, 0.8433, 0.9668], ["O", 0.8543, 0.6922, 0.9665], ["O", 0.5522, 0.3338, 0.6784], ["O", 0.5398, 0.24, 0.8153], ["O", 0.0663, 0.678, 0.6844], ["O", 0.8317, 0.9759, 0.8286], ["O", 0.6349, 0.795, 0.9677], ["Si", 0.8988, 0.1756, 0.6493], ["O", 0.9542, 0.3387, 0.6384], ["O", 0.4523, 0.0405, 0.6896], ["O", 0.5013, 0.0315, 0.5863], ["O", 0.6008, 0.5209, 0.6348], ["O", 0.9583, 0.3264, 0.837], ["O", 0.9481, 0.8516, 0.9224], ["O", 0.1461, 0.4728, 0.679], ["O", 0.4948, 0.5059, 0.9679], ["O", 0.9585, 0.7173, 0.7564], ["O", 0.8882, 0.574, 0.6395], ["Nb", 0.5096, 0.1928, 0.8506], ["O", 0.3874, 0.2513, 0.6327], ["O", 0.1491, 0.3172, 0.9676], ["Si", 0.8408, 0.0125, 0.5971], ["Nb", 0.6702, 0.2416, 0.7838], ["O", 0.7377, 0.1548, 0.8044], ["O", 0.4518, 0.1185, 0.9212], ["O", 0.3446, 0.1821, 0.5859], ["O", 0.621, 0.4329, 0.9189], ["Nb", 0.4262, 0.068, 0.7274], ["O", 0.6658, 0.2999, 0.6339], ["Nb", 0.4881, 0.2863, 0.9406], ["O", 0.9023, 0.78, 0.7081], ["O", 0.8716, 0.1194, 0.8766], ["O", 0.3943, 0.2744, 0.8654]]}, "definitions": "The barrier for holes is the channel's valence edge less the insulator's, and that for electrons is the insulator's conduction edge less the channel's. By our own rule, the glass's valence edge passes over one filled level for every 20 anions, which in oxides usually puts it 0.2 to 0.7 eV under the highest, and with nitrogen can put it further. Its conduction edge passes over up to as many empty levels that are spread over fewer than ten atoms.", "run_times": ["r²SCAN and HSE06 on the channel's crystal (8 atoms): 8 s on 16 vCPUs (Intel Xeon).", "melt, quench and vibrations of the glass with PET-MAD, 6 runs (102 atoms): 1,927 to 2,257 s each on 4 vCPUs (AMD EPYC).", "r²SCAN relaxation of the glass in the DFT code, 6 runs (102 atoms): 293 to 1,144 s each on 16 vCPUs (AMD EPYC, Intel Xeon).", "levels of the glass in the DFT code, once with HSE06 and twice with dielectric-dependent PBE0, 6 runs (102 atoms): 356 to 1,213 s each on 16 vCPUs (AMD EPYC, Intel Xeon).", "melt and quench of the insulator on the channel with PET-MAD, 10 runs (282 atoms): 1,408 to 6,523 s each on 16 vCPUs (AMD EPYC).", "r²SCAN relaxation of the stack in the DFT code, 10 runs (378 atoms): 264 to 439 s each on 16 vCPUs (AMD EPYC, Intel Xeon)."]}